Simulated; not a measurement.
{"formula": "La3NiFeS7", "space_group": "P6_3", "property": "magnetic ordering temperature, exchange couplings and magnons", "method": {"name": "r²SCAN linear response, with a classical Monte Carlo", "program": "The DFT code and UppASD 6.0.2"}, "notes": ["The spins are turned slightly, with all the electrons free to relax, and the energy is mapped on E = −Σ J e·e over pairs of unit vectors, so a positive J favours parallel spins.", "The magnons are from linear spin-wave theory without anisotropy.", "The Curie–Weiss temperature is much rougher than an ordering temperature, and can have the wrong sign where couplings compete.", "A coupling's neighbours are the number of such pairs that an atom of its first site has, on average.", "An element's sites are numbered as they come in the structure.", "The remaining notes are on the crystal's structure and ground state.", "r²SCAN can choose the wrong magnetic order, or give one to a crystal that really has none."], "caution": "The crystal's structure or ground state is in some doubt; see the notes after the results.", "structure": {"cell": {"a": 10.166, "c": 6.031}, "sites": [["La", "6c", 0.145, 0.3739, 0], ["Ni", "2a", 0, 0, 0.2918], ["Fe", "2b", "1/3", "2/3", 0.4176], ["S", "2b", "1/3", "2/3", 0.787], ["S", "6c", 0.0877, 0.2238, 0.5509], ["S", "6c", 0.0979, 0.5778, 0.2798]], "relaxed_in": "r²SCAN", "starting_structure": "a calculated one from the Alexandria database"}, "values": {"neel_temperature_K": 118, "mean_field_temperature_K": 171, "curie_weiss_temperature_K": -122, "model_keeps_the_order": true, "magnon_bandwidth_meV": 48, "fastest_magnon_speed_km_per_s": 11, "mean_spins_with_what_they_induce_μB": {"Ni": 1.9, "Fe": 4.91}, "chief_couplings": [{"pair": "Ni–Ni", "distance_Å": 3.02, "neighbours": 2, "spins": "opposed", "J_meV": -20.4}, {"pair": "Ni–Fe", "distance_Å": 5.92, "neighbours": 3, "spins": "opposed", "J_meV": -1.2}, {"pair": "Ni–Fe", "distance_Å": 6.29, "neighbours": 3, "spins": "parallel", "J_meV": 0.9}, {"pair": "Ni–Fe", "distance_Å": 6.98, "neighbours": 3, "spins": "parallel", "J_meV": -0.7}, {"pair": "Fe–Fe", "distance_Å": 6.03, "neighbours": 2, "spins": "parallel", "J_meV": 3.0}, {"pair": "Fe–Fe", "distance_Å": 6.6, "neighbours": 6, "spins": "opposed", "J_meV": -5.3}]}, "ground_state": {"method": "r²SCAN", "program": "dft", "energy_above_hull_meV_per_atom": 0, "magnetic_order": "antiferromagnetic"}, "notes_on_the_results": {"notes": ["In this calculation it is an insulator. The moments on S1 (0.19 μB) and S3 (0.24 μB) count as induced, and not as spins. Induced moments are by Hirshfeld's partitioning.", "All of one atom's couplings add up to: Ni +45.3, Fe +42.9 meV. In such a sum each counts as positive where it favours this order. The model fades them out between 7 and 14 Å, and each sum is of the faded ones, though the chief couplings are given whole. In the model, parallel spins lie 41 meV per spin above this order, with the structure held.", "In the model this order is stable against every small turn, so no spiral, canting or other order lies lower.", "The response is on a k-mesh of 45 points, with a smearing of 0.05 eV.", "With the same couplings, quantum spins that all had one S would have mean-field and Curie–Weiss temperatures (S + 1)/S times as large as these classical ones. But the model's moments differ in size, and if the real spins do too, no such factor holds.", "For Cr, Mn, Fe and Ni, r²SCAN's couplings are usually too strong (judging by Alaei et al., arXiv:2504.15764). Classical spins order too low, which partly hides that in the temperature.", "The remaining notes are on the crystal's structure and ground state.", "Without a U, the gap in r²SCAN of a compound with moments on an open d shell can be several times too narrow."]}, "run_times": {"this_property": ["r²SCAN single point (24 atoms, 45 k-points, spin-polarised, light settings): 18 s on 16 vCPUs (AMD EPYC).", "r²SCAN single point with exchange couplings (24 atoms, 45 k-points, spin-polarised): 6.6 min on 16 vCPUs (Intel Xeon).", "UppASD, classical Heisenberg Monte Carlo temperature scan with the model's ground state and spin waves (4 spins and 168 couplings per cell, supercells of some thousands of spins): 1.8 min on 2 vCPUs (AMD EPYC).", "Together these used 1.9 vCPU-hours."]}}